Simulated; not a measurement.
{"formula": "Sr3Si2As4", "space_group": "C2/c", "property": "point defect", "of": {"defect": "interstitial H"}, "method": {"name": "HSE06 supercell at one k-point, with the atoms held where r²SCAN+rVV10 left them after a search in PBEsol, and corrected for its size", "program": "VASP 6.6.1, with our DFT code for the band gap and the permittivities, and pydefect 0.10.1 for the correction", "known_error": "Hydrogen's levels were 0.09 eV from measured ones on average in eight semiconductors."}, "notes": ["Charges from +1 to −1 were calculated, in a supercell of 54 atoms whose images lie 10.5 Å apart. There, at one mean-value k-point, away from Γ, VASP relaxed 14 defect structures with PBEsol, and then, with r²SCAN+rVV10, the best at each charge that the defect held. A relaxation stops, often at its first step in the second functional, once it is predicted to gain under 4 meV more in the first or 8 meV in the second, and that gain is counted. One that runs out of steps may have up to 50 meV left. The size correction (after Kumagai and Oba) uses a static permittivity of 13.2 to 15.1 by axis.", "Only its likeliest places were calculated, so a lower one may have been missed. Only the nearest neighbours are listed, so longer bonds may be left out.", "The remaining notes are on the crystal's structure and ground state.", "The gap in r²SCAN+rVV10 is typically 20 to 30% too narrow, by our tests."], "structure": {"cell": {"a": 9.197, "b": 16.824, "c": 7.373, "beta": 122.49}, "sites": [["Sr", "4e", 0, 0.0582, 0.25], ["Sr", "4e", 0, 0.5655, 0.25], ["Sr", "4e", 0, 0.8136, 0.25], ["Si", "8f", 0.1514, 0.3209, 0.3441], ["As", "8f", 0.245, 0.4334, 0.2523], ["As", "8f", 0.2467, 0.1968, 0.2816]], "relaxed_in": "r²SCAN+rVV10", "starting_structure": "a measured one from the Crystallography Open Database"}, "values": {"host_band_gap_eV": 1.49, "stable_charges": [1, -1], "transition_levels": [{"charges": "+1/-1", "above_valence_band_eV": 1.05, "below_conduction_band_eV": 0.45}]}, "ground_state": {"method": "r²SCAN+rVV10", "program": "our DFT code", "energy_above_hull_meV_per_atom": 0, "magnetic_order": "none"}, "notes_on_the_results": {"notes": ["VASP then ran HSE06 on three of the defect's structures and on the perfect cell, with the atoms held. Those are the states that were stable in r²SCAN or might become so, and the hybrid hasn't tested any other charge. The valence-band top is the perfect cell's highest level, moved by r²SCAN's step from its k-point to the true top, and the gap of 1.5 eV is HSE06's by our DFT code.", "As the Fermi level rises through the gap, the defect's charge goes from +1 to −1. (+1/−1) lies 1.05 eV above the valence-band top and 0.45 eV below the conduction-band bottom. It takes more than one electron at once (negative U), and there the charge 0 lies 0.42 eV higher by a hydrogen-like estimate.", "Counting from the valence-band top, the study from r²SCAN+rVV10's energies, in the same gap, has (+1/−1) at 0.97 eV.", "At a charge of +1, it has 1 As at 1.55 Å. At a charge of −1, it has 1 Si at 1.58 Å, and one Si atom has moved 0.7 Å towards it."]}, "run_times": {"this_property": ["Our DFT code, r²SCAN single point (18 atoms, 3×3×3 k-mesh): 10 s on 4 vCPUs (AMD EPYC).", "Our DFT code, r²SCAN single point (18 atoms, 90 k-points): 10 s on 16 vCPUs (AMD EPYC).", "Our DFT code, r²SCAN single point with band energies (18 atoms, 3×3×3 k-mesh, bands at 66 k-points): 15 s on 16 vCPUs (AMD EPYC).", "Our DFT code, r²SCAN single point with band energies, 2 runs (18 atoms): 11 s (3×3×3 k-mesh, bands at 5 k-points) and 20 s (40 k-points, bands at 4 k-points) on 4 vCPUs (AMD EPYC).", "Our DFT code, HSE06 single point with band energies (18 atoms, 36 k-points, bands at 5 k-points): 3.0 min on 32 vCPUs (AMD EPYC).", "Our DFT code, r²SCAN DFPT Γ-point phonons, permittivity and Born charges with their ground state (18 atoms, 48 k-points, further k-points of its own for the field's response): 3.0 min on 16 vCPUs (AMD EPYC).", "pydefect, finite-size charge corrections, 16 runs: 2 to 5 s each on 4 vCPUs (AMD EPYC), summing to 50 s.", "Its runs, timed or not, include those on the perfect crystal, and the semilocal search for the defect's structures."]}}